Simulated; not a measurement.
{"material": "La(111) on TaC(001) (rock salt structure)", "family": "metal films on conducting carbides and nitrides", "design": {"metal": "La(111)", "substrate": "TaC(001)"}, "interface": "La(111) on TaC(001) (rock salt structure)", "metal_structure": "fcc", "model": "A clean film on a clean face, at 0 K. It is strained to a common cell with at least six of its atoms to a layer, and never to a smaller one or a multiple of that, even where the two lattices match, so it usually meets the face at many different sites. The work of adhesion is the work to part them, or twice the metal's surface energy if that is less. The contact angle follows from it by the Young–Dupré equation.", "method": "r²SCAN+rVV10 with PAW at 450 eV, in the DFT code. The learned potential PET-MAD searched for the face's reconstruction and the film's placing, and DFT relaxed the lowest that it found, with the ceramic's lower half held and the film's outer layers rigid. There is no dipole correction. Each material's crystal and surface energy, and an insulator's band edges, were calculated once beforehand, and aren't among this design's timed runs.", "check_against_measurements": {"summary": "The work of adhesion was compared with published wetting, mostly read at second hand (Samsonov 1980, Xiao 1996, Nicholas 1998, Frage 2002, and others). Nearly all is of liquid drops, whose works were divided by 0.78, the median ratio of the liquids' measured tensions to the calculated surface energies. Only six pairs on these crystals were scored, too few for a verdict. Changes between Ag, Cu, Co and Ni on TiN were 0.89 J/m² off, against 1.68 for predicting none. The one change of substrate was 2.7 J/m² off, against a single doubtful angle for Co on ZrN, so the least change is supported only for a change of metal. On TiN and TiC, Ag, Cu, Co and Sn came out 0.5 to 1.2 J/m² too high. Pairs that reacted in the laboratory or were disputed were left out, though some are allowed here, such as Co on TiC. The angle was not scored, and the height is unchecked. Those six are all on the rock salt structure. Two that were found later, Cu on Mo₂C and Ag on Ti₂SnC, were missed by 0.1 and 0.2 J/m². The second was calculated to wet fully, so its value is just twice silver's surface energy. The other structures are unchecked, as are films of Sb, Bi and compounds.", "properties": {"work of adhesion": {"bar": "missed, with an error in a change of 1.30 J/m² where at most 0.45 was allowed, on 4 independent changes where 8 were needed", "least_change_taken_as_resolved": "1.5 J/m²"}}}, "work_of_adhesion_J_per_m2": 1.7, "work_to_part_J_per_m2": 2.57, "work_to_part_before_sides_relax_J_per_m2": 2.92, "work_to_part_by_PET_MAD_J_per_m2": 2.09, "given_back_as_sides_relax_J_per_m2": {"film": 0.24, "ceramic": 0.11}, "contact_angle_degrees": 0, "metal_surface_energy_J_per_m2": 0.85, "ceramic_surface_energy_mean_of_both_faces_J_per_m2": 2.14, "first_layer_above_highest_ceramic_atom_angstrom": 2.5, "first_layer_to_nearest_ceramic_atom": {"La–C": {"least_angstrom": 2.63, "mean_angstrom": 2.7, "film_atoms": 7, "film_atoms_near_the_least": 7, "near_means_within_angstrom": 0.35}, "La–Ta": {"least_angstrom": 3.26, "mean_angstrom": 3.38, "film_atoms": 7, "film_atoms_near_the_least": 7, "near_means_within_angstrom": 0.35}}, "in_the_top_angstrom_of_a_cell_of_the_bare_face": "1 C and 1 Ta", "area_angstrom2": 79.4, "film_principal_strains": [-0.0167, -0.0268], "angle_as_laid_between_film_shortest_in_plane_bond_and_face_shortest_repeat_degrees": 0.0, "k_mesh": [4, 2, 1], "structure_relaxed_by_PET_MAD": {"cell_angstrom": [[-6.299, 0.0, 0.0], [-3.15, -12.599, 0.0], [0.0, 0.0, 29.635]], "elements": ["C", "C", "C", "C", "C", "C", "C", "C", "Ta", "Ta", "Ta", "Ta", "Ta", "Ta", "Ta", "Ta", "C", "C", "C", "C", "C", "C", "C", "C", "Ta", "Ta", "Ta", "Ta", "Ta", "Ta", "Ta", "Ta", "C", "C", "C", "C", "C", "C", "C", "C", "Ta", "Ta", "Ta", "Ta", "Ta", "Ta", "Ta", "Ta", "C", "C", "C", "C", "C", "C", "C", "C", "Ta", "Ta", "Ta", "Ta", "Ta", "Ta", "Ta", "Ta", "La", "La", "La", "La", "La", "La", "La", "La", "La", "La", "La", "La", "La", "La", "La", "La", "La", "La", "La", "La", "La", "La", "La", "La", "La", "La", "La", "La"], "positions_angstrom": [[-4.726, -7.875, 5.5], [-4.726, -4.725, 5.5], [-4.726, -1.576, 5.5], [-7.875, -7.875, 5.5], [-1.576, -4.725, 5.5], [-1.576, -1.576, 5.5], [-4.726, -11.025, 5.5], [-7.875, -11.025, 5.5], [-6.3, -9.45, 5.703], [-6.3, -6.3, 5.703], [-6.3, -3.15, 5.703], [-3.15, -9.45, 5.703], [-3.15, -6.3, 5.703], [-3.15, -3.15, 5.703], [-3.15, -0.001, 5.703], [-0.001, -0.001, 5.703], [-6.299, -9.449, 7.799], [-6.299, -6.299, 7.799], [-6.299, -3.15, 7.799], [-3.15, -9.449, 7.799], [-3.15, -6.299, 7.799], [-3.15, -3.15, 7.799], [-3.15, 0.0, 7.799], [0.0, 0.0, 7.799], [-4.724, -7.874, 7.799], [-4.724, -4.724, 7.799], [-4.724, -1.575, 7.799], [-7.874, -7.874, 7.799], [-1.575, -4.724, 7.799], [-1.575, -1.575, 7.799], [-4.724, -11.024, 7.799], [-7.874, -11.024, 7.799], [-4.722, -7.878, 10.053], [-4.724, -4.726, 10.025], [-4.723, -1.578, 10.026], [-7.872, -7.876, 10.051], [-1.57, -4.727, 10.021], [-1.572, -1.578, 10.025], [-4.722, -11.03, 10.048], [-7.872, -11.028, 10.049], [-6.296, -9.457, 10.038], [-6.294, -6.31, 10.026], [-6.293, -3.147, 10.023], [-3.147, -9.443, 10.038], [-3.15, -6.295, 10.027], [-3.15, -3.148, 9.999], [-3.148, -0.014, 10.03], [0.005, -0.003, 10.028], [-6.298, -9.466, 12.312], [-6.298, -6.3, 12.301], [-6.298, -3.152, 12.298], [-3.147, -9.442, 12.311], [-3.148, -6.282, 12.313], [-3.145, -3.153, 12.438], [-3.147, -0.019, 12.351], [0.002, -0.007, 12.297], [-4.725, -7.87, 12.164], [-4.74, -4.72, 12.122], [-4.736, -1.586, 12.13], [-7.87, -7.864, 12.157], [-1.556, -4.72, 12.112], [-1.563, -1.588, 12.125], [-4.713, -11.042, 12.149], [-7.879, -11.035, 12.152], [-3.148, -5.39, 14.87], [-6.308, -3.137, 14.917], [-3.168, -1.129, 14.94], [-3.164, -9.054, 14.958], [-6.316, -6.437, 14.971], [-9.437, -12.565, 14.96], [-6.283, -9.943, 14.94], [-4.48, -4.666, 17.999], [-1.283, -3.18, 17.791], [-4.468, -1.312, 18.274], [-4.522, -8.254, 18.026], [-7.569, -6.881, 17.879], [-4.471, -11.974, 17.866], [-7.553, -10.536, 17.859], [-6.68, -5.03, 21.115], [-3.53, -3.23, 21.115], [-0.38, -1.43, 21.115], [-6.68, -8.629, 21.115], [-3.53, -6.83, 21.115], [-6.68, -12.229, 21.115], [-3.53, -10.429, 21.115], [-2.48, -5.03, 24.135], [-5.63, -3.23, 24.135], [-2.48, -1.43, 24.135], [-2.48, -8.629, 24.135], [-5.63, -6.83, 24.135], [-8.779, -12.229, 24.135], [-5.63, -10.429, 24.135]]}, "structure_relaxed_by_DFT": {"cell_angstrom": [[-6.299, 0.0, 0.0], [-3.15, -12.599, 0.0], [0.0, 0.0, 29.635]], "elements": ["C", "C", "C", "C", "C", "C", "C", "C", "Ta", "Ta", "Ta", "Ta", "Ta", "Ta", "Ta", "Ta", "C", "C", "C", "C", "C", "C", "C", "C", "Ta", "Ta", "Ta", "Ta", "Ta", "Ta", "Ta", "Ta", "C", "C", "C", "C", "C", "C", "C", "C", "Ta", "Ta", "Ta", "Ta", "Ta", "Ta", "Ta", "Ta", "C", "C", "C", "C", "C", "C", "C", "C", "Ta", "Ta", "Ta", "Ta", "Ta", "Ta", "Ta", "Ta", "La", "La", "La", "La", "La", "La", "La", "La", "La", "La", "La", "La", "La", "La", "La", "La", "La", "La", "La", "La", "La", "La", "La", "La", "La", "La", "La", "La"], "positions_angstrom": [[-4.726, -7.875, 5.5], [-4.726, -4.725, 5.5], [-4.726, -1.576, 5.5], [-7.875, -7.875, 5.5], [-1.576, -4.725, 5.5], [-1.576, -1.576, 5.5], [-4.726, -11.025, 5.5], [-7.875, -11.025, 5.5], [-6.3, -9.45, 5.703], [-6.3, -6.3, 5.703], [-6.3, -3.15, 5.703], [-3.15, -9.45, 5.703], [-3.15, -6.3, 5.703], [-3.15, -3.15, 5.703], [-3.15, -0.001, 5.703], [-0.001, -0.001, 5.703], [-6.299, -9.449, 7.799], [-6.299, -6.299, 7.799], [-6.299, -3.15, 7.799], [-3.15, -9.449, 7.799], [-3.15, -6.299, 7.799], [-3.15, -3.15, 7.799], [-3.15, 0.0, 7.799], [0.0, 0.0, 7.799], [-4.724, -7.874, 7.799], [-4.724, -4.724, 7.799], [-4.724, -1.575, 7.799], [-7.874, -7.874, 7.799], [-1.575, -4.724, 7.799], [-1.575, -1.575, 7.799], [-4.724, -11.024, 7.799], [-7.874, -11.024, 7.799], [-4.727, -7.873, 10.044], [-4.729, -4.725, 10.026], [-4.726, -1.576, 10.026], [-7.873, -7.875, 10.043], [-1.573, -4.722, 10.026], [-1.576, -1.578, 10.027], [-4.722, -11.024, 10.042], [-7.877, -11.025, 10.04], [-6.299, -9.457, 10.005], [-6.3, -6.309, 9.992], [-6.297, -3.147, 9.981], [-3.15, -9.441, 10.006], [-3.149, -6.292, 10.004], [-3.153, -3.151, 9.97], [-3.15, -0.007, 10.003], [-0.0, 0.006, 9.992], [-6.299, -9.463, 12.283], [-6.299, -6.301, 12.273], [-6.297, -3.149, 12.27], [-3.149, -9.434, 12.285], [-3.148, -6.279, 12.316], [-3.146, -3.15, 12.425], [-3.147, -0.017, 12.323], [0.002, 0.002, 12.27], [-4.724, -7.866, 12.169], [-4.73, -4.718, 12.131], [-4.728, -1.578, 12.133], [-7.871, -7.867, 12.166], [-1.57, -4.718, 12.129], [-1.57, -1.58, 12.131], [-4.718, -11.032, 12.163], [-7.873, -11.03, 12.164], [-3.152, -5.286, 14.921], [-6.281, -3.143, 14.898], [-3.148, -1.058, 14.936], [-3.154, -8.948, 14.93], [-6.297, -6.506, 14.921], [-9.423, -12.409, 14.919], [-6.282, -9.973, 14.922], [-4.513, -4.983, 18.181], [-1.406, -3.167, 18.183], [-4.547, -1.365, 18.244], [-4.556, -8.495, 18.239], [-7.756, -6.86, 18.227], [-4.592, -12.122, 18.232], [-7.694, -10.448, 18.212], [-6.732, -4.971, 21.186], [-3.583, -3.172, 21.186], [-0.433, -1.372, 21.186], [-6.732, -8.571, 21.186], [-3.583, -6.771, 21.186], [-6.732, -12.17, 21.186], [-3.583, -10.371, 21.186], [-2.533, -4.971, 24.205], [-5.682, -3.172, 24.205], [-2.533, -1.372, 24.205], [-2.533, -8.571, 24.205], [-5.682, -6.771, 24.205], [-8.832, -12.17, 24.205], [-5.682, -10.371, 24.205]]}, "work_of_adhesion_is_capped": "The calculated work to part is larger than the metal's own work of cohesion, so the work of adhesion is the latter. The work to part is the interface's, and a margin of under about 0.1 J/m² doesn't settle which would break first.", "run_times": ["search of a film's placings with PET-MAD (92 atoms): 57 s on 16 vCPUs (AMD EPYC).", "r²SCAN+rVV10 relaxation of a slab, 5 runs (28 to 92 atoms): 49 to 408 s each on 16 vCPUs (AMD EPYC, Intel Xeon)."]}